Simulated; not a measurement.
{"formula": "AgC3O2N4H3", "space_group": "P-1", "property": "Bader charges", "method": {"name": "r²SCAN+rVV10, with Bader's analysis of the density", "program": "our DFT code", "known_error": "In our tests on over 100 crystals, our DFT code's and VASP's mean charges of an element differed by 0.01 e in the median, and by about 0.3 e at most, in perchlorates, where our DFT code's match a calculation with all the electrons."}, "notes": ["Sites are numbered by element in the order of the structure's list, and are given only where an element's atoms differ by 0.05 e or more.", "A Bader charge is not an oxidation state: in a salt it's usually smaller, and in an alloy it also counts how the atoms share the space.", "Our own script averages the atoms' charges, and gives any maximum of the density on a bond between two like atoms of a non-metal or metalloid to those atoms.", "The remaining notes are on the crystal's structure and ground state.", "r²SCAN+rVV10 puts Cu's and Ag's filled d levels too high, so such a compound's gap is typically 0.6 to 1.1 eV too narrow, and can close."], "values": {"mean_charges_e": {"Ag": 0.67, "C": 1.05, "O": -1.24, "N": -0.45, "H": 0.16}, "charges_of_unlike_sites_e": {"C1": 1.05, "C2": 1.78, "C3": 0.32, "N1": -0.74, "N2": -0.13, "N3": -0.06, "N4": -0.87, "H1": 0.23, "H2": 0.14, "H3": 0.09}, "mean_basin_volumes_Å3": {"Ag": 20.5, "C": 7.0, "O": 15.0, "N": 11.4, "H": 5.0}}, "structure": {"cell": {"a": 4.994, "b": 7.522, "c": 8.178, "alpha": 110.29, "beta": 100.75, "gamma": 105.26}, "sites": [["Ag", "2i", 0.1118, 0.3371, 0.4572], ["C", "2i", 0.2789, 0.7467, 0.2771], ["C", "2i", 0.3337, 0.6672, 0.8555], ["C", "2i", 0.4525, 0.2267, 0.9501], ["O", "2i", 0.1105, 0.7125, 0.8286], ["O", "2i", 0.4091, 0.5454, 0.7408], ["N", "2i", 0.1611, 0.8622, 0.3782], ["N", "2i", 0.2213, 1.031, 0.3455], ["N", "2i", 0.3675, 1.0204, 0.2302], ["N", "2i", 0.408, 0.8433, 0.1869], ["H", "2i", 0.2782, 0.5991, 0.2662], ["H", "2i", 0.284, 0.0951, 0.9428], ["H", "2i", 0.351, 0.3264, 0.9171]], "relaxed_in": "r²SCAN+rVV10", "starting_structure": "a measured one from the Crystallography Open Database"}, "ground_state": {"method": "r²SCAN+rVV10", "program": "our DFT code", "energy_above_hull_meV_per_atom": 324, "magnetic_order": "none"}, "run_times": {"this_property": ["Our DFT code, r²SCAN+rVV10 single point with Bader charges (26 atoms, 200 k-points): 23 s on 16 vCPUs (AMD EPYC)."]}}